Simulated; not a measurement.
{"material": "Pm-3m TiRu(110) on P-6m2 NbN(10-10)", "family": "joints between two conductors", "design": {"substrate": "NbN P-6m2", "film": "TiRu", "fit": 1}, "method": "One abrupt interface between two stoichiometric slabs in vacuum, at 0 K, with the film strained to the substrate. Indices are on the axes of each space group's standard setting. Each crystal was relaxed beforehand in r²SCAN+rVV10 in VASP. The learned potential PET-MAD ranked its faces and endings, and with D3 chose the arrangement, and but for magnetic metals and some other magnets set the film's thinning and inner displacements and each slab's far face, which DFT holds as they are. r²SCAN+rVV10 in our DFT code (PAW, 480 eV, dipole correction) relaxed up to 6 Å on each side of the interface, and the same atoms of each slab alone, for up to three pairs of endings. The values are those of the pair with the highest work of separation less the cost of its two cuts, which is the potential's less what the bare slabs gain in DFT.", "check_against_measurements": {"summary": "The works were compared with published values for 30 pairs. The 6 pairs of solid elements, whose values rest on estimated surface energies, were 0.27 J/m² off (root mean square), but the 24 of a metal on a carbide, nitride or boride, mostly measured as liquid drops and then raised by 28% (the median by which the solid metals' calculated surface energies exceed their liquids' measured surface tensions), were 1.3 J/m² too high on average, and their differences hardly beat predicting none (1.15 against 1.26 J/m²). The work functions of 41 faces, nearly all of elements, were 0.31 eV off, and 0.11 eV too low on average. Works between other compounds, and the distance, are unchecked. About a fifth of the library was added after this comparison: most of its magnets, ordered alloys and semimetals, every crystal of over 24 atoms, and those with Pr, Nd or a noble gas.", "properties": {"work of separation": {"bar": "missed, with an error in a change of 1.18 J/m², against a bar of 0.45 and 1.44 for predicting no change", "least_change_taken_as_resolved": "1.45 J/m²"}, "contact potential": {"bar": "missed, with an error in a change of 0.41 eV, against a bar of 0.30 and 0.82 for predicting no change", "least_change_taken_as_resolved": "0.45 eV"}}}, "warnings": ["Nothing tests how far the two crystals would react in time, or whether this interface could be grown. Other faces, endings or oxygen contents can give very different values."], "substrate": {"formula": "NbN", "space_group": "P-6m2", "lattice_lengths_A": [2.948, 2.948, 2.873], "face": "(10-10)", "cells_in_the_ending": 1, "outer_planes_before_relaxing": "N, Nb at 0.9 Å, N at 2.6 Å", "on_the_relaxed_bare_face": "each element's outermost atom lies at a depth of 0.0 Å for N and 0.6 Å for Nb", "bare_work_function_eV": 5.64}, "film": {"formula": "TiRu", "space_group": "Pm-3m", "lattice_lengths_A": [3.064, 3.064, 3.064], "face": "(110)", "cells_in_the_ending": 1, "outer_planes_before_relaxing": "TiRu, TiRu at 2.2 Å", "on_the_relaxed_bare_face": "each element's outermost atom lies at a depth of 0.0 Å for Ti and 0.2 Å for Ru", "note": "The lattice lengths are the unstrained crystal's, and the bare levels the strained film's.", "bare_work_function_eV": 4.71}, "fit": "2 cells of TiRu(110) on 3 of NbN(10-10), with [001] along [1-210], in 25.4 Å² and 54 atoms; the film is strained by −0.5% and −3.8% in the plane and +1.2% along its normal", "values": {"work_of_separation_J_per_m2": 3.81, "shortest_distance_across_A": 1.94, "contact_potential_eV": -0.93}, "standard_errors": {}, "definitions": {"work_of_separation_J_per_m2": "The energy to part the interface into two relaxed slabs, with the film still strained.", "shortest_distance_across_A": "The shortest distance between an atom of the substrate and one of the film.", "contact_potential_eV": "The film's work function less the substrate's, on the bare faces that join."}, "search": ["the learned potential PET-MAD, with D3's dispersion, relaxed 32 placings, and has a work of separation of 4.15 J/m² for this one", "NbN ends, before relaxing and in one cell of its face, in N, Nb at 0.9 Å, N at 2.6 Å", "TiRu ends, before relaxing and in one cell of its face, in TiRu, TiRu at 2.2 Å"], "other_endings": [], "bonding": "shortest distance across 1.94 Å (Ti–N, the film's atom first); contacts within 1.17 times their covalent radii and 0.7 Å of both atoms' shortest: Ti–N 11.8 per nm² at 1.94–2.30 Å, Ru–N 7.9 per nm² at 2.31 Å, Ru–Nb 7.9 per nm² at 2.85 Å, Ti–Nb 3.9 per nm² at 2.87 Å", "structure": {"cell_A": [[0.0, 2.948, 0.0], [-8.618, 0.0, 0.0], [0.0, 0.0, 38.4]], "symbols": "Nb N Nb N Nb N Nb N Nb N Nb N Nb N Nb N Nb N Nb N Nb N Nb N Nb N Nb N Nb N Ti Ru Ti Ru Ti Ru Ti Ru Ti Ru Ti Ru Ti Ru Ti Ru Ti Ru Ti Ru Ti Ru Ti Ru", "substrate_atoms": 30, "positions_from_the_learned_potential_A": [[-5.75, 2.95, 7.3], [-4.31, 1.47, 8.14], [-5.75, 1.47, 9.83], [-4.31, 2.95, 10.69], [-5.75, 2.95, 12.39], [-4.31, 1.47, 13.24], [-5.74, 1.48, 14.95], [-4.31, 0.01, 15.8], [-5.74, 0.03, 17.51], [-4.35, 1.54, 18.36], [-2.87, 2.95, 7.3], [-1.44, 1.47, 8.14], [-2.87, 1.47, 9.83], [-1.44, 2.95, 10.69], [-2.87, 2.95, 12.39], [-1.44, 1.47, 13.24], [-2.87, 1.47, 14.95], [-1.44, 2.94, 15.77], [-2.89, 2.92, 17.52], [-1.44, 1.41, 18.12], [-0.0, 2.95, 7.3], [-7.18, 1.47, 8.14], [-0.0, 1.47, 9.83], [-7.18, 2.95, 10.69], [0.0, 2.95, 12.39], [-7.18, 1.47, 13.24], [-8.61, 1.47, 14.95], [-7.18, 0.01, 15.8], [-8.6, 2.92, 17.52], [-7.14, 1.54, 18.36], [-3.59, 1.16, 31.1], [-5.74, 2.63, 30.92], [-5.74, 1.16, 28.93], [-3.59, 2.63, 28.86], [-3.59, 1.16, 26.7], [-5.74, 2.63, 26.67], [-5.74, 1.15, 24.52], [-3.59, 2.63, 24.53], [-3.59, 1.14, 22.32], [-5.74, 2.62, 22.32], [-5.74, 1.24, 20.04], [-3.57, 2.51, 20.26], [-7.9, 1.16, 31.1], [-1.44, 2.63, 30.92], [-1.43, 1.16, 28.93], [-7.9, 2.63, 28.86], [-7.9, 1.16, 26.7], [-1.43, 2.63, 26.67], [-1.44, 1.16, 24.51], [-7.9, 2.63, 24.53], [-7.89, 1.15, 22.32], [-1.43, 2.63, 22.36], [-1.44, 1.17, 20.07], [-7.92, 2.51, 20.26]], "relaxed_positions_A": [[-5.75, 2.95, 7.3], [-4.31, 1.47, 8.14], [-5.75, 1.47, 9.83], [-4.31, 2.95, 10.69], [-5.75, 2.95, 12.39], [-4.31, 1.47, 13.24], [-5.75, 1.47, 14.96], [-4.32, -0.0, 15.81], [-5.75, -0.01, 17.54], [-4.33, 1.5, 18.31], [-2.87, 2.95, 7.3], [-1.44, 1.47, 8.14], [-2.87, 1.47, 9.83], [-1.44, 2.95, 10.69], [-2.87, 2.95, 12.39], [-1.44, 1.47, 13.24], [-2.87, 1.47, 14.94], [-1.44, 2.92, 15.76], [-2.87, 2.91, 17.49], [-1.44, 1.4, 18.09], [-0.0, 2.95, 7.3], [-7.18, 1.47, 8.14], [-0.0, 1.47, 9.83], [-7.18, 2.95, 10.69], [0.0, 2.95, 12.39], [-7.18, 1.47, 13.24], [-8.62, 1.47, 14.94], [-7.18, -0.0, 15.81], [-8.62, 2.91, 17.49], [-7.16, 1.5, 18.31], [-3.59, 1.23, 31.13], [-5.74, 2.7, 30.95], [-5.74, 1.23, 28.96], [-3.59, 2.7, 28.89], [-3.59, 1.23, 26.73], [-5.74, 2.7, 26.7], [-5.74, 1.22, 24.53], [-3.59, 2.7, 24.54], [-3.58, 1.25, 22.33], [-5.74, 2.7, 22.35], [-5.74, 1.29, 20.11], [-3.62, 2.6, 20.22], [-7.9, 1.23, 31.13], [-1.44, 2.7, 30.95], [-1.43, 1.23, 28.96], [-7.9, 2.7, 28.89], [-7.9, 1.23, 26.73], [-1.43, 2.7, 26.7], [-1.43, 1.22, 24.52], [-7.9, 2.7, 24.54], [-7.91, 1.25, 22.33], [-1.43, 2.71, 22.33], [-1.43, 1.24, 20.02], [-7.86, 2.6, 20.22]], "largest_force_eV_per_A": 0.034}, "run_times": ["structure search with the learned potential PET-MAD and D3 (54 atoms): 92 s on 16 vCPUs (AMD EPYC).", "r²SCAN+rVV10 relaxation of a slab in our DFT code, 3 runs (24 to 54 atoms): 16 to 148 s each on 16 vCPUs (AMD EPYC, Intel Xeon).", "r²SCAN+rVV10 single point of a slab in our DFT code, 3 runs (24 to 54 atoms): 30 to 101 s each on 16 vCPUs (Intel Xeon)."]}